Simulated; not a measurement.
{"formula": "YO(NO3)", "space_group": "Pcca", "property": "lattice thermal conductivity", "of": {"temperature_K": 600}, "method": {"name": "the phonons' Boltzmann equation with three-phonon, four-phonon and isotope scattering, and wave-like tunnelling between branches, on forces from r²SCAN+rVV10", "program": "The DFT code, phono3py 4.13 and FourPhonon 1.3, with our own scripts for the force constants", "known_error": "In our tests near 300 K, some in PBEsol, crystals that were too anharmonic for this method or had imaginary modes came out at 0.3 to 4 times the measured value."}, "notes": ["The crystal is taken as perfectly ordered, and any mixing of its elements on one kind of site, as in a solid solution, would usually lower the conductivity, and greatly if their masses differ widely.", "An element's sites are numbered in the order in which the structure lists them.", "Wavevectors q are in the reciprocal axes of the conventional cell.", "The remaining notes are on the crystal's structure and ground state.", "The gap in r²SCAN+rVV10 is typically 20 to 30% too narrow, by our tests."], "caution": "Some of these results are doubtful; see the notes after them.", "structure": {"cell": {"a": 5.449, "b": 9.185, "c": 5.45}, "sites": [["Y", "4c", 0, 0.1228, 0.25], ["N", "4c", 0, 0.6434, 0.25], ["O", "4c", 0, 0.5136, 0.25], ["O", "4d", 0.25, 0, 0.0105], ["O", "8f", 0.1404, 0.2823, 0.8926]], "relaxed_in": "r²SCAN+rVV10", "starting_structure": "a calculated one from the Materials Project"}, "values": {"conductivity_W_per_m_K": null}, "ground_state": {"method": "r²SCAN+rVV10", "program": "dft", "energy_above_hull_meV_per_atom": 0, "magnetic_order": "none"}, "notes_on_the_results": {"notes": ["The conductivity isn't settled, since the calculation gives its phonons a mean width of 11.9% of their frequencies, which is too wide for the method, whose limit is 8%. That width may be the method's error, since the crystal has stiff bonds, with phonons up to 1661 cm⁻¹, and where such bonds swing, as in a molecular ion, this method can overstate four-phonon scattering. Without four-phonon scattering, whose calculated rates are unsure once they are so high, the mean width would be 2.7%. The fitted force constants give no imaginary phonon.", "Much of the heat would pass by tunnelling between modes, which this method overestimates in a crystal of weakly bound layers, chains or molecules. The solution itself came to 1.70 W/(m K), as a mean over directions. That and the figures below may be far off, and count as no values. In our tests, crystals that were too anharmonic mostly came out at 0.4 to 0.9 times their measured conductivities, but CuI at 4 times. The force constants were fitted to the forces in 58 randomly displaced supercells, with Born charges found by perturbation theory with r²SCAN.", "By direction, the solution came to 2.05 W/(m K) along a, 0.86 along b and 2.20 along c. The lowest isn't settled, since much of it is tunnelling between modes, which this method overestimates across weakly bound layers or chains.", "The heat capacity is 3.10 MJ/(m³ K). In displacements as large as classical thermal motion's, the cubic forces are 18% of the harmonic ones. The strongest bonds set that figure, which says little of a loosely held atom. Over all the modes, most of which carry little heat, the phonons' widths are on average 11.9% of their frequencies, and would be 2.7% without four-phonon scattering. Four-phonon collisions make 27% of the scattering of those that carry the heat.", "Half of the heat is carried by phonons below 122 cm⁻¹, and nine tenths below 496, in a spectrum that reaches 1661 and whose widest gap runs from 1262 to 1570. Half is carried by free paths of over 2.1 nm, in modes that hold 2.7% of the heat capacity. Half is carried by phonons that are faster than 3.1 km/s, and half by those that live longer than 0.60 ps. These medians follow whichever modes still carry the heat, so more scattering can raise them.", "By frequency, in steps of 100 cm⁻¹ from zero, the shares of the heat are 46, 12, 5, 9, 19 and 8%, with 2% above 600. By branch, counted from the lowest at each wavevector, the first 6 carry 16, 17, 12, 2, 1 and 0%, and the other 66 together 50%.", "These are the 8 modes with the largest shares of the heat on this mesh of 245 wavevectors, each with its number of equivalent wavevectors, its frequency, speed and lifetime, and their joint share: branch 3 at q = (0, 0, 1/7), ×2, 56 cm⁻¹, 6.0 km/s, 3.4 ps, 2.6%; branch 3 at q = (1/7, 0, 0), ×2, 56 cm⁻¹, 6.0 km/s, 2.9 ps, 2.2%; branch 2 at q = (1/7, 0, 0), ×2, 32 cm⁻¹, 3.6 km/s, 7.0 ps, 1.9%; branch 3 at q = (0, 1/5, 0), ×2, 30 cm⁻¹, 3.8 km/s, 7.8 ps, 1.9%; branch 2 at q = (1/7, 0, 1/7), ×4, 49 cm⁻¹, 3.7 km/s, 3.6 ps, 1.8%; branch 3 at q = (1/7, 1/5, 0), ×4, 63 cm⁻¹, 5.2 km/s, 1.8 ps, 1.6%; branch 2 at q = (1/7, 1/5, 0), ×4, 38 cm⁻¹, 3.4 km/s, 3.7 ps, 1.5%; branch 43 at q = (0, 1/5, 1/7), ×4, 469 cm⁻¹, 12 km/s, 0.48 ps, 1.4%. The modes nearest Γ also stand for the longer waves that the mesh misses, so their shares, and those of the lowest frequencies, depend on the mesh. The four-phonon rates are sampled at random, so the lifetime and share of a mode that is scattered mostly that way can be far off.", "It would be 56% higher without four-phonon scattering, 1% higher with one isotope of each element, and the same by relaxation times, which treat every collision as resisting the flow. The rise without four-phonon scattering is more than those collisions' share suggests, partly since it rests on modes with little other scattering, which are sampled coarsely. Tunnelling between modes gives 33% of it, or 0.56 W/(m K), which is left out of the shares of the heat above. Our own correction for the longest sound waves, which phono3py's mesh samples poorly, gives 7% of the conductivity. In grains of 100 nm, whose walls scatter every phonon, it is 1.63 W/(m K), or 96% as much. That includes 0.56 W/(m K) of tunnelling, which was calculated again with the walls' scattering added to the modes' widths. Of the heat in those grains, tunnelling aside, half is carried below 147 cm⁻¹ and nine tenths below 500, and the lowest three branches carry 43%. Tunnelling isn't calculated again for the mean values without four-phonon scattering and with one isotope of each element, but is held at 0.56 W/(m K).", "By the fitted force constants, the lowest optical mode at Γ is 62 cm⁻¹, with 86% of its kinetic energy on O (84% on O1); and the lowest mode of the waves that double the cell, at q = (0, 1/2, 0), is 37 cm⁻¹, moving the atoms mostly along c, with 63% of its kinetic energy on Y and 32% on O (17% on O3 and 11% on O2). Under 40 cm⁻¹ the fit can be off by tens of cm⁻¹, and can hide a weak instability. A mode can be low because its atoms are heavy, so these shares needn't show which atom is held most loosely.", "At 600 K its phonons are strongly damped. Heat then also shifts their frequencies, which is left out, and can change the value by a third or more. The widths and the four-phonon share may be too high, and the conductivity too low, since the crystal has stiff bonds, with phonons up to 1661 cm⁻¹, and where such bonds swing, as in a molecular ion, this method can overstate four-phonon scattering.", "A separate calculation of its harmonic spectrum, by frozen waves, found no imaginary mode at its own wavevectors.", "The remaining notes are on the crystal's structure and ground state.", "Only estimates put some other structures of this formula higher, so one may still be lower. They rest partly on a stored DFT result in the DFT code's r²SCAN, shifted by a fit to the scale of the DFT code's r²SCAN+rVV10, and partly on a structure that a learned potential relaxed, and DFT didn't."]}, "run_times": {"this_property": ["Drawing of randomly displaced supercells: 2 s on 4 vCPUs (AMD EPYC).", "r²SCAN+rVV10 single point, 62 runs: from 6 s (72 atoms, 4 k-points) to 39 s (72 atoms, 12 k-points) on 16 vCPUs, summing to 12 min.", "r²SCAN DFPT permittivity and Born charges with their ground state (24 atoms, 36 k-points, further k-points of its own for the field's response): 14 s on 16 vCPUs (AMD EPYC).", "phono3py and FourPhonon, phonon Boltzmann transport with three-phonon scattering and randomly sampled four-phonon processes, after a fit of force constants to given forces (24 atoms, 245 three-phonon q-points): 4.9 min on 16 vCPUs (Intel Xeon).", "Together these used 4.5 vCPU-hours."]}}